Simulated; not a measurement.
{"formula": "TiSnO4", "space_group": "Cm", "property": "point defect", "of": {"defect": "interstitial Sn"}, "method": {"name": "DD-RSH-CAM supercell at one k-point, with the atoms held where r²SCAN left them after a search in PBEsol, and corrected for its size", "program": "VASP 6.6.1, with our DFT code for the band gap and the permittivities, and pydefect 0.10.1 for the correction"}, "notes": ["Charges from +4 to 0 were calculated, in a supercell of 90 atoms whose images lie 9.9 Å apart. There, at one mean-value k-point, away from Γ, VASP relaxed 16 defect structures with PBEsol, and then, with r²SCAN, the best at each charge that the defect held. A relaxation stops, often at its first step in the second functional, once it is predicted to gain under 4 meV more in the first or 8 meV in the second, and that gain is counted. One that runs out of steps may have up to 50 meV left. The size correction (after Kumagai and Oba) uses a static permittivity of 19 to 59 by axis.", "Each charge's spin was chosen at a k-point that splits degenerate levels, and in PBEsol unless another came close there, so a higher one may be the true one. Only its likeliest places were calculated, so a lower one may have been missed. Only the nearest neighbours are listed, so longer bonds may be left out.", "The remaining notes are on the crystal's structure and ground state.", "The gap in r²SCAN is typically 20 to 30% too narrow, by our tests."], "caution": "Some of these results are doubtful; see the notes after them.", "values": {"host_band_gap_eV": 4.85, "stable_charges": null, "transition_levels": [{"charges": "+4/+3", "above_valence_band_eV": 3.39, "below_conduction_band_eV": 1.46}, {"charges": "+3/+2", "above_valence_band_eV": null, "below_conduction_band_eV": null}, {"charges": "+2/+1", "above_valence_band_eV": null, "below_conduction_band_eV": null}, {"charges": "+1/0", "above_valence_band_eV": null, "below_conduction_band_eV": null}]}, "structure": {"cell": {"a": 9.078, "b": 6.603, "c": 7.346, "beta": 112.33}, "sites": [["Ti", "2a", 0, 0, 0], ["Ti", "2a", 0.02, 0, 0.5073], ["Ti", "2a", 0.3414, 0, 0.8175], ["Sn", "2a", 0.343, 0, 0.317], ["Sn", "2a", 0.6761, 0, 0.1499], ["Sn", "2a", 0.6811, 0, 0.6532], ["O", "2a", 0.1153, 0, 0.7772], ["O", "2a", 0.2446, 0, 0.5303], ["O", "2a", 0.4383, 0, 0.1052], ["O", "2a", 0.5667, 0, 0.8463], ["O", "2a", 0.7909, 0, 0.4534], ["O", "2a", 0.9136, 0, 0.1893], ["O", "4b", 0.0144, 0.297, 0.4802], ["O", "4b", 0.1692, 0.1922, 0.1442], ["O", "4b", 0.351, 0.3019, 0.829]], "relaxed_in": "r²SCAN", "starting_structure": "a calculated one from the Materials Project"}, "ground_state": {"method": "r²SCAN", "program": "our DFT code", "energy_above_hull_meV_per_atom": 34, "magnetic_order": "none"}, "notes_on_the_results": {"notes": ["VASP then ran DD-RSH-CAM on two of the defect's structures and on the perfect cell, with the atoms held. Those are the states that were stable in r²SCAN or might become so, and the hybrid hasn't tested any other charge. The valence-band top is the perfect cell's highest level, moved by r²SCAN's step from its k-point to the true top, and the gap of 4.8 eV is DD-RSH-CAM's by our DFT code. These values leave out spin–orbit coupling, which hardly changes the ground state's gap. DD-RSH-CAM's share of exact exchange falls from 100% at short range to 20% at long range, which is the inverse of the crystal's electronic permittivity, and is half way between at 0.3 Å. Where a band edge is made of d levels whose shell isn't full, DD-RSH-CAM's gap can be far too wide: by 1 to 3 eV in the monoxides from MnO to NiO (Liu et al., 2020, J. Phys.: Condens. Matter 32, 015502). In our tests it is 0.7 eV too wide in TiO₂, whose shell is empty, and in LiCoO₂, whose cobalt has no moment, it is 6.5 eV where HSE06 gives 4.2.", "As the Fermi level rises through the gap, the defect's charge seems to go from +4 to +3, then +2, then +1, then 0. (+4/+3) lies 3.39 eV above the valence-band top and 1.46 eV below the conduction-band bottom. (+3/+2) isn't settled: at a charge of +2, a further electron may well be held like the one before it, but this method can't show by how much. (+2/+1) isn't settled: at a charge of +2, a further electron may well be held like the one before it, but this method can't show by how much. (+1/0) isn't settled: at a charge of +1, a further electron may well be held like the one before it, but this method can't show by how much. It isn't known whether the defect can turn negative.", "Counting from the valence-band top, the study from r²SCAN's energies, in HSE06's gap of 3.7 eV, has (+4/+3) at 2.99 eV; (+3/+2) not settled; (+2/+1) not settled; (+1/0) not settled. That puts (+4/+3) 0.68 eV below HSE06's conduction-band bottom. That study's energy at a charge of +3 isn't plain r²SCAN's, whose self-interaction tends to spread a carrier. The trapped electron's energy is taken from its orbital, as calculated in the same structure without that carrier. Not all of that study's levels are settled.", "At a charge of +3, with one unpaired electron and 92% of the atoms' spin on one Ti, it has 6 O at 1.96 to 2.13 Å. At a charge of +4, it has 6 O at 1.96 to 2.16 Å.", "At a charge of +3, DD-RSH-CAM leaves a force of 1.2 eV/Å, net of any in the perfect cell, on an atom, so that state might gain up to some tenths of an eV by relaxing. With self-interaction taken out, the study in r²SCAN traps an electron 0.68 eV from the conduction-band bottom, at a charge of +3. Methods can differ by half an eV or more on such a carrier, even on one structure.", "The remaining notes are on the crystal's structure and ground state.", "Another structure of this formula, one from the Materials Project in space group Cmmm, lies 9 meV per atom below the crystal."], "on_the_method": {"known_error": "This sort of defect wasn't checked systematically, but donors' levels deeper than 0.1 eV were 0.4 eV from measured ones on average, and anion vacancies' 0.2 eV."}}, "run_times": {"this_property": ["Our DFT code, r²SCAN DFPT permittivity and Born charges with their ground state (18 atoms, 75 k-points, further k-points of its own for the field's response): 32 s on 16 vCPUs (AMD EPYC).", "Our DFT code, RPA@r²SCAN dielectric matrix at one q-point with its ground state (18 atoms, 4 k-points, 850 empty bands, 150 eV screening cutoff): 19 s on 16 vCPUs (AMD EPYC).", "Our DFT code, DD-RSH-CAM single point (18 atoms, 48 k-points): 63 s on 16 vCPUs (AMD EPYC).", "Our DFT code, r²SCAN single point (18 atoms, 48 k-points): 13 s on 4 vCPUs (AMD EPYC).", "Our DFT code, HSE06 single point (18 atoms, 48 k-points): 56 s on 16 vCPUs (AMD EPYC).", "Our DFT code, r²SCAN single point with band energies (18 atoms, 100 k-points, bands at 4 k-points): 22 s on 4 vCPUs (AMD EPYC).", "Our DFT code, r²SCAN DFPT Γ-point phonons, permittivity and Born charges with their ground state (18 atoms, 75 k-points, further k-points of its own for the field's response): 65 s on 16 vCPUs (AMD EPYC).", "pydefect, finite-size charge corrections, 22 runs: 2 to 8 s each on 4 vCPUs, summing to 65 s.", "Its runs, timed or not, include those on the perfect crystal, and the semilocal search for the defect's structures."]}}